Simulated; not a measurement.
{"formula": "CeMoO4Cl", "space_group": "Pc", "property": "the gap and the moments in a hybrid functional", "method": {"name": "a hybrid functional, starting from the crystal as relaxed in r²SCAN+U (U = 1 eV on Ce and 2.7 eV on Mo)", "program": "dft", "settings": {"hybrid": "B3LYP"}, "run_in": "B3LYP", "as_run": ["The DFT code calculated the crystal as relaxed in r²SCAN+U, with no atom moved and in its magnetic order, in B3LYP, which has 20% exact exchange at every range, with parameters fitted to molecules."], "in_general": "Bands and any moments are made self-consistent in the hybrid from the ground state's magnetic order, with atoms held and without spin–orbit coupling. The less a crystal screens, the more exact exchange it needs. In our tests against 125 nonmagnetic solids' measured gaps, HSE06 was mostly nearer where PBE0 gave under 5 eV, which averaged 0.5 too wide. PBE0 was nearer above. Beyond 6.5 eV both fell short. The DFT code gives the levels and the moments, and our own scripts find the band edges among them."}, "notes": ["The DFT code calculated the crystal as relaxed in r²SCAN+U, with no atom moved and in its magnetic order, in B3LYP, which has 20% exact exchange at every range, with parameters fitted to molecules."], "structure": {"cell": {"a": 9.585, "b": 5.846, "c": 7.906, "beta": 90.02}, "sites": [["Ce", "2a", 0, 0.053, 0], ["Ce", "2a", 0.419, 0.4463, 0.2489], ["Mo", "2a", 0.5666, 0.0019, 0.0325], ["Mo", "2a", 0.8526, 0.494, 0.7816], ["O", "2a", 0.4745, 0.2686, 0.5256], ["O", "2a", 0.4811, 0.2619, 0.9672], ["O", "2a", 0.5534, 0.0662, 0.2518], ["O", "2a", 0.6733, 0.5079, 0.2438], ["O", "2a", 0.7459, 0.016, 0.4973], ["O", "2a", 0.8649, 0.4318, 0.0013], ["O", "2a", 0.9391, 0.2311, 0.2757], ["O", "2a", 0.9441, 0.2388, 0.7177], ["Cl", "2a", 0.1876, 0.4852, 0.9961], ["Cl", "2a", 0.2316, 0.0113, 0.2487]], "relaxed_in": "r²SCAN+U (U = 1 eV on Ce and 2.7 eV on Mo)", "starting_structure": "a measured one from the Crystallography Open Database"}, "values": {"band_gap_by_B3LYP_in_eV": 2.88}, "notes_on_the_results": {"notes": ["Band gap (B3LYP): 2.88 eV, from the top of the valence bands at the zone-boundary point k = (0.5, 0, 0) in the majority spin to the bottom of the conduction bands at Γ in the other. The least direct gap within one spin is 2.91 eV, at the zone-boundary point k = (0.5, 0, 0). r²SCAN+U's own gap is 1.29 eV, and direct. Here k is in the reciprocal axes of the conventional cell.", "Moments in B3LYP: Ce1 0.95 (0.95 before), Ce2 0.95 (0.95 before) μB, with a net moment of 1.00 μB per formula unit."]}, "run_times": {"this_calculation": ["B3LYP single point with band energies (28 atoms, 18 k-points, bands at 6 k-points, spin-polarised): 34 min on 16 vCPUs (AMD EPYC)."]}}